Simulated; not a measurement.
{"material": "Ta(110) on PtCoO₂(01−12) (delafossite structure)", "family": "metal films on ceramics with which they would react", "design": {"metal": "Ta(110)", "substrate": "PtCoO2(01-12)"}, "interface": "Ta(110) on PtCoO₂(01−12) (delafossite structure)", "metal_structure": "bcc", "model": "A clean film on a clean face, at 0 K. It is strained to a common cell with at least six of its atoms to a layer, and never to a smaller one or a multiple of that, even where the two lattices match, so it usually meets the face at many different sites. The work of adhesion is the work to part them, or twice the metal's surface energy if that is less. The contact angle follows from it by the Young–Dupré equation.", "method": "r²SCAN+rVV10 with PAW at 450 eV, in the DFT code. The learned potential PET-MAD searched for the face's reconstruction and the film's placing, and DFT relaxed the lowest that it found, with the ceramic's lower half held and the film's outer layers rigid. There is no dipole correction. Each material's crystal and surface energy, and an insulator's band edges, were calculated once beforehand, and aren't among this design's timed runs.", "check_against_measurements": {"summary": "This method failed its check. On 45 pairs that would react, changes in the work of adhesion were 1.3 J/m² from those of liquid drops, mostly read at second hand, where 0.45 was allowed and predicting none gives 0.94. Under half of the large changes had the right sign. The drops' works were divided by 0.78, for temperature. A real drop lies on the products of its reaction, while this film lies on the unreacted crystal. The angle was not scored, and the height and any barrier are unchecked.", "properties": {}}, "known_limit": "There is no Hubbard U, and no spin unless the metal is a magnet, so the oxide's metal ions at the cut face may be poorly described.", "caution": "Some of these results are doubtful; see the notes after them.", "work_of_adhesion_J_per_m2": 4.2, "work_to_part_J_per_m2": 4.2, "work_to_part_before_sides_relax_J_per_m2": 4.82, "work_to_part_by_PET_MAD_J_per_m2": 3.86, "given_back_as_sides_relax_J_per_m2": {"film": 0.1, "ceramic": 0.52}, "contact_angle_degrees": 62, "metal_surface_energy_J_per_m2": 2.86, "ceramic_surface_energy_mean_of_both_faces_J_per_m2": 1.89, "first_layer_above_highest_ceramic_atom_angstrom": 1.61, "first_layer_to_nearest_ceramic_atom": {"Ta–O": {"least_angstrom": 1.98, "mean_angstrom": 2.53, "film_atoms": 9, "film_atoms_near_the_least": 5, "near_means_within_angstrom": 0.35}, "Ta–Co": {"least_angstrom": 2.44, "mean_angstrom": 2.95, "film_atoms": 9, "film_atoms_near_the_least": 4, "near_means_within_angstrom": 0.35}, "Ta–Pt": {"least_angstrom": 2.61, "mean_angstrom": 3.05, "film_atoms": 9, "film_atoms_near_the_least": 4, "near_means_within_angstrom": 0.35}}, "in_the_top_angstrom_of_a_cell_of_the_bare_face": "1 O, 1 Co and 1 Pt", "area_angstrom2": 69.0, "film_principal_strains": [0.0355, -0.0352], "angle_as_laid_between_film_shortest_in_plane_bond_and_face_shortest_repeat_degrees": 28.6, "k_mesh": [5, 2, 1], "crystals": ["PtCoO₂ is indexed in R-3m, with a = 2.811 Å, c = 17.763 Å, as DFT relaxed it. It started from the Materials Project's entry mp-19210, which PET-MAD relaxed first."], "structure_relaxed_by_PET_MAD": {"cell_angstrom": [[5.623, 0.0, 0.0], [0.0, 12.279, 0.0], [0.0, 0.0, 27.959]], "elements": ["O", "O", "O", "O", "Co", "Co", "Co", "Co", "Pt", "Pt", "Pt", "Pt", "O", "O", "O", "O", "O", "O", "O", "O", "Co", "Co", "Co", "Co", "Pt", "Pt", "Pt", "Pt", "O", "O", "O", "O", "O", "O", "O", "O", "Co", "Co", "Co", "Co", "Pt", "Pt", "Pt", "Pt", "O", "O", "O", "O", "O", "O", "O", "O", "Co", "Co", "Co", "Co", "Pt", "Pt", "Pt", "Pt", "O", "O", "O", "O", "Ta", "Ta", "Ta", "Ta", "Ta", "Ta", "Ta", "Ta", "Ta", "Ta", "Ta", "Ta", "Ta", "Ta", "Ta", "Ta", "Ta", "Ta", "Ta", "Ta", "Ta", "Ta", "Ta", "Ta", "Ta", "Ta", "Ta", "Ta", "Ta", "Ta", "Ta", "Ta", "Ta", "Ta", "Ta", "Ta"], "positions_angstrom": [[5.622, 3.188, 5.5], [5.622, 9.327, 5.5], [2.811, 3.188, 5.5], [2.811, 9.327, 5.5], [1.405, 4.258, 6.016], [1.405, 10.397, 6.016], [4.216, 4.258, 6.016], [4.216, 10.397, 6.016], [5.622, 1.312, 6.072], [5.622, 7.451, 6.072], [2.811, 1.312, 6.072], [2.811, 7.451, 6.072], [5.622, 5.479, 6.495], [5.622, 11.619, 6.495], [2.811, 5.479, 6.495], [2.811, 11.619, 6.495], [1.406, 3.852, 7.828], [1.406, 9.992, 7.828], [4.217, 3.852, 7.828], [4.217, 9.992, 7.828], [0.0, 5.004, 8.325], [0.0, 11.143, 8.325], [2.811, 5.004, 8.325], [2.811, 11.143, 8.325], [1.406, 1.933, 8.358], [1.406, 8.072, 8.358], [4.217, 1.933, 8.358], [4.217, 8.072, 8.358], [1.406, 0.008, 8.867], [1.406, 6.148, 8.867], [4.217, 0.008, 8.867], [4.217, 6.148, 8.867], [0.004, 4.502, 10.16], [0.0, 10.644, 10.166], [2.815, 4.505, 10.163], [2.811, 10.646, 10.168], [1.402, 5.655, 10.686], [1.405, 11.788, 10.699], [4.222, 5.654, 10.688], [4.221, 11.784, 10.703], [0.02, 2.561, 10.67], [-0.012, 8.705, 10.67], [2.821, 2.568, 10.676], [2.799, 8.712, 10.685], [5.632, 0.651, 11.232], [5.622, 6.802, 11.21], [2.812, 0.65, 11.208], [2.807, 6.801, 11.203], [1.403, 5.123, 12.533], [1.405, 11.259, 12.553], [4.235, 5.12, 12.52], [4.215, 11.225, 12.568], [5.627, 0.063, 13.177], [5.62, 6.197, 13.173], [2.826, 0.086, 13.131], [2.809, 6.168, 13.112], [1.458, 3.229, 13.093], [1.337, 9.343, 13.084], [4.283, 3.199, 13.042], [4.145, 9.292, 13.122], [1.417, 1.223, 13.745], [1.423, 7.375, 13.828], [4.224, 1.253, 13.543], [4.184, 7.331, 13.767], [9.029, 16.101, 15.446], [6.671, 14.613, 15.538], [9.824, 13.29, 15.512], [8.527, 18.828, 15.515], [6.047, 17.278, 15.432], [8.044, 21.576, 15.47], [11.147, 20.081, 15.365], [7.332, 24.24, 15.449], [10.551, 22.834, 15.4], [10.692, 15.343, 17.768], [8.229, 13.974, 17.787], [5.779, 12.594, 17.786], [10.134, 18.064, 17.743], [7.593, 16.713, 17.766], [9.543, 20.796, 17.741], [6.994, 19.444, 17.763], [8.904, 23.516, 17.745], [6.413, 22.162, 17.738], [9.19, 16.018, 20.129], [6.69, 14.654, 20.129], [9.814, 13.29, 20.129], [8.565, 18.747, 20.129], [6.066, 17.383, 20.129], [7.94, 21.476, 20.129], [11.064, 20.111, 20.129], [7.315, 24.204, 20.129], [10.439, 22.84, 20.129], [10.751, 15.336, 22.459], [8.252, 13.972, 22.459], [5.753, 12.608, 22.459], [10.127, 18.065, 22.459], [7.628, 16.701, 22.459], [9.502, 20.794, 22.459], [7.003, 19.429, 22.459], [8.877, 23.522, 22.459], [6.378, 22.158, 22.459]]}, "structure_relaxed_by_DFT": {"cell_angstrom": [[5.623, 0.0, 0.0], [0.0, 12.279, 0.0], [0.0, 0.0, 27.959]], "elements": ["O", "O", "O", "O", "Co", "Co", "Co", "Co", "Pt", "Pt", "Pt", "Pt", "O", "O", "O", "O", "O", "O", "O", "O", "Co", "Co", "Co", "Co", "Pt", "Pt", "Pt", "Pt", "O", "O", "O", "O", "O", "O", "O", "O", "Co", "Co", "Co", "Co", "Pt", "Pt", "Pt", "Pt", "O", "O", "O", "O", "O", "O", "O", "O", "Co", "Co", "Co", "Co", "Pt", "Pt", "Pt", "Pt", "O", "O", "O", "O", "Ta", "Ta", "Ta", "Ta", "Ta", "Ta", "Ta", "Ta", "Ta", "Ta", "Ta", "Ta", "Ta", "Ta", "Ta", "Ta", "Ta", "Ta", "Ta", "Ta", "Ta", "Ta", "Ta", "Ta", "Ta", "Ta", "Ta", "Ta", "Ta", "Ta", "Ta", "Ta", "Ta", "Ta", "Ta", "Ta"], "positions_angstrom": [[5.622, 3.188, 5.5], [5.622, 9.327, 5.5], [2.811, 3.188, 5.5], [2.811, 9.327, 5.5], [1.405, 4.258, 6.016], [1.405, 10.397, 6.016], [4.216, 4.258, 6.016], [4.216, 10.397, 6.016], [5.622, 1.312, 6.072], [5.622, 7.451, 6.072], [2.811, 1.312, 6.072], [2.811, 7.451, 6.072], [5.622, 5.479, 6.495], [5.622, 11.619, 6.495], [2.811, 5.479, 6.495], [2.811, 11.619, 6.495], [1.406, 3.852, 7.828], [1.406, 9.992, 7.828], [4.217, 3.852, 7.828], [4.217, 9.992, 7.828], [0.0, 5.004, 8.325], [0.0, 11.143, 8.325], [2.811, 5.004, 8.325], [2.811, 11.143, 8.325], [1.406, 1.933, 8.358], [1.406, 8.072, 8.358], [4.217, 1.933, 8.358], [4.217, 8.072, 8.358], [1.406, 0.008, 8.867], [1.406, 6.148, 8.867], [4.217, 0.008, 8.867], [4.217, 6.148, 8.867], [-0.002, 4.494, 10.156], [0.004, 10.634, 10.161], [2.808, 4.496, 10.162], [2.817, 10.636, 10.164], [1.394, 5.649, 10.686], [1.412, 11.78, 10.697], [4.215, 5.648, 10.69], [4.23, 11.775, 10.699], [0.019, 2.552, 10.659], [-0.012, 8.69, 10.656], [2.821, 2.556, 10.673], [2.799, 8.702, 10.682], [5.64, 0.64, 11.22], [5.615, 6.791, 11.195], [2.819, 0.64, 11.212], [2.801, 6.791, 11.208], [1.369, 5.117, 12.511], [1.421, 11.247, 12.535], [4.215, 5.115, 12.512], [4.245, 11.219, 12.538], [5.653, 0.055, 13.169], [5.588, 6.189, 13.194], [2.859, 0.056, 13.128], [2.779, 6.134, 13.121], [1.456, 3.206, 13.041], [1.354, 9.321, 13.052], [4.277, 3.187, 13.012], [4.156, 9.275, 13.095], [1.44, 1.212, 13.722], [1.399, 7.372, 13.82], [4.249, 1.242, 13.502], [4.143, 7.335, 13.786], [9.009, 16.186, 15.39], [6.643, 14.68, 15.502], [9.809, 13.326, 15.471], [8.527, 18.905, 15.508], [6.057, 17.337, 15.41], [8.047, 21.645, 15.437], [11.146, 20.143, 15.357], [7.303, 24.289, 15.419], [10.527, 22.892, 15.376], [10.672, 15.401, 17.72], [8.212, 14.046, 17.754], [5.781, 12.648, 17.747], [10.134, 18.126, 17.719], [7.593, 16.782, 17.731], [9.56, 20.859, 17.71], [6.984, 19.52, 17.761], [8.884, 23.579, 17.715], [6.407, 22.222, 17.712], [9.183, 16.073, 20.05], [6.684, 14.708, 20.05], [9.808, 13.344, 20.05], [8.559, 18.802, 20.05], [6.06, 17.437, 20.05], [7.934, 21.53, 20.05], [11.058, 20.166, 20.05], [7.309, 24.259, 20.05], [10.433, 22.894, 20.05], [10.745, 15.391, 22.381], [8.246, 14.026, 22.381], [5.747, 12.662, 22.381], [10.12, 18.119, 22.381], [7.622, 16.755, 22.381], [9.496, 20.848, 22.381], [6.997, 19.484, 22.381], [8.871, 23.577, 22.381], [6.372, 22.212, 22.381]]}, "notes_on_the_results": {"warnings": ["The ceramic's top, from which the height is taken, is at its highest O, and 0.28 Å above the bare face's. Of the atoms in its outer 1 Å, 3 of 4 O have risen by 0.18 to 0.28 Å, 4 of 4 Co have risen by 0.10 to 0.17 Å and 1 of 4 Pt has risen by 0.12 Å. The rest have kept their heights within 0.1 Å.", "The ceramic itself would cleave for less than the work of adhesion, at 3.78 J/m².", "By PET-MAD's energies of known phases, these two would react, by 1.00 eV an atom. This is their contact before any new phase has grown."]}, "run_times": ["search of a film's placings with PET-MAD (100 atoms): 76 s on 16 vCPUs (AMD EPYC).", "r²SCAN+rVV10 relaxation of a slab, 5 runs (36 to 100 atoms): 43 to 824 s each on 16 vCPUs (AMD EPYC, Intel Xeon)."]}